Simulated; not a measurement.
{"formula": "Cr", "space_group": "Im-3m", "property": "the elastic constants, and the bulk, shear and Young's moduli", "method": {"name": "small strains, starting from the crystal as relaxed in vdW-DF3-opt2", "program": "VASP 6.6.1", "run_in": "vdW-DF3-opt2", "as_run": ["VASP strained the relaxed crystal, in vdW-DF3-opt2."], "in_general": "The cell is strained slightly along each independent direction, its atoms are relaxed, and the elastic constants are read from the stresses, in the ground state's own method and magnetic order. The moduli are Hill's means for a dense polycrystal at 0 K. They say how a perfect crystal gives at first, and nothing of when it yields or breaks. Our DFT code, VASP or ABINIT gives the forces and stresses, and our own scripts fit the constants to them. Outside our DFT code they also relax the atoms, and they correct VASP's stress for its cutoff."}, "notes": ["VASP strained the relaxed crystal, in vdW-DF3-opt2."], "values": {"bulk_modulus_in_GPa": 222, "shear_modulus_in_GPa": 130, "Young's_modulus_in_GPa": 327}, "structure": {"cell": {"a": 2.836}, "sites": [["Cr", "2a", 0, 0, 0]], "relaxed_in": "vdW-DF3-opt2", "starting_structure": "a measured one from the Crystallography Open Database"}, "notes_on_the_results": {"notes": ["Elastic constants in GPa (atoms relaxed under strains of about 2%): C₁₁ = 481, C₁₂ = 91.8, C₄₄ = 98.9.", "A polycrystal, by Hill's mean: bulk modulus 222 GPa, shear modulus 130 GPa, Young's modulus 327 GPa, Poisson's ratio 0.25."]}, "run_times": {"this_calculation": ["The learned potential PET-OMat, finite-difference Hessian to precondition DFT's relaxation, 3 runs (2 atoms): 1 s each on 4 vCPUs (AMD EPYC), summing to 3 s.", "VASP, vdW-DF3-opt2 relaxation in a fixed cell for the elastic constants, 3 runs (2 atoms, 29×29×29 k-mesh, spin-polarised, 1 step): 85 s to 12 min each on 16 vCPUs, summing to 23 min.", "Together these used 6.2 vCPU-hours."]}}